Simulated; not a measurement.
{"formula": "LiMnIn4Se8", "space_group": "R3m", "property": "Bader charges", "method": {"name": "r²SCAN+rVV10, with Bader's analysis of the density", "program": "our DFT code", "known_error": "In our tests on over 100 crystals, our DFT code's and VASP's mean charges of an element differed by 0.01 e in the median, and by about 0.3 e at most, in perchlorates, where our DFT code's match a calculation with all the electrons."}, "notes": ["Sites are numbered by element in the order of the structure's list, and are given only where an element's atoms differ by 0.05 e or more.", "A Bader charge is not an oxidation state: in a salt it's usually smaller, and in an alloy it also counts how the atoms share the space.", "Our own script averages the atoms' charges, and gives any maximum of the density on a bond between two like atoms of a non-metal or metalloid to those atoms.", "Electrons between the atoms, as in an electride, count as an atom's unless the density has a maximum there.", "The remaining notes are on the crystal's structure and ground state.", "Without a U, r²SCAN+rVV10 can turn an insulating sulfide or selenide with moments into a metal, as r²SCAN did GaV₄S₈ in our tests, though most such metals had no gap in HSE06 either.", "r²SCAN+rVV10 can give a metal moments that are too large, or that the real one lacks, and can choose the wrong order."], "caution": "The crystal's structure or ground state is in some doubt; see the notes after the results.", "values": {"mean_charges_e": {"Li": 0.88, "Mn": 1.22, "In": 1.24, "Se": -0.88}, "charges_of_unlike_sites_e": {"In1": 1.16, "In2": 1.26, "Se1": -0.93, "Se2": -0.84, "Se3": -0.83, "Se4": -0.93}, "mean_basin_volumes_Å3": {"Li": 3.8, "Mn": 11.7, "In": 17.9, "Se": 32.6}}, "structure": {"cell": {"a": 7.935, "c": 19.131}, "sites": [["Li", "3a", 0, 0, 0], ["Mn", "3a", 0, 0, 0.3713], ["In", "3a", 0, 0, 0.7534], ["In", "9b", 0.1573, 0.8427, 0.2129], ["Se", "3a", 0, 0, 0.1302], ["Se", "3a", 0, 0, 0.6171], ["Se", "9b", 0.1507, 0.8493, 0.4596], ["Se", "9b", 0.1766, 0.8234, 0.9634]], "relaxed_in": "r²SCAN+rVV10", "starting_structure": "a calculated one from the Alexandria database"}, "ground_state": {"method": "r²SCAN+rVV10", "program": "our DFT code", "energy_above_hull_meV_per_atom": 27, "magnetic_order": "ferromagnetic"}, "notes_on_the_results": {"notes": ["The remaining notes are on the crystal's structure and ground state.", "The Mn ions lie on a symmetry axis and, by a rough count from the net moment, may have their d level partly filled. Uniform strains that split it led to no clearly lower state, but no run started from a Jahn–Teller distortion that alternates from ion to ion. So r²SCAN+rVV10 could have missed a gap that needs such a distortion, or an order of the orbitals or charges."]}, "run_times": {"this_property": ["Our DFT code, r²SCAN+rVV10 single point with Bader charges (14 atoms, 8×8×8 k-mesh, spin-polarised): 3.8 min on 16 vCPUs (Intel Xeon)."]}}